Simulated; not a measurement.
{"formula": "Ba2Mg6RhZn", "space_group": "R-3m", "property": "electric field gradients and quadrupole couplings", "method": {"name": "r²SCAN", "program": "dft", "known_error": "In our tests on 74 crystals, 83 quadrupole couplings of various elements lay typically 10% from the measured ones, and within 25% four times in five, though small ones can be far off."}, "notes": ["The gradients are for atoms at rest. Vzz is the tensor's principal value of largest size. A coupling is the size of eQVzz/h, for the isotope's tabulated quadrupole moment Q (Stone, IAEA, INDC(NDS)-0833, 2021)."], "caution": "Some of these results are doubtful; see the notes after them.", "structure": {"cell": {"a": 7.152, "c": 18.871}, "sites": [["Ba", "6c", 0, 0, 0.2143], ["Mg", "18h", 0.149, 0.851, 0.6079], ["Rh", "3a", 0, 0, 0], ["Zn", "3b", 0, 0, 0.5]], "relaxed_in": "r²SCAN", "starting_structure": "a calculated one from the Alexandria database"}, "values": {"sites": {"Ba": {"Vzz_1e21_V_per_m2": -6.15, "asymmetry": 0.0, "isotope": "137Ba", "quadrupole_coupling_size_MHz": 35.1, "highest_NQR_line_MHz": 17.6}, "Mg": {"Vzz_1e21_V_per_m2": -2.45, "asymmetry": 0.13, "isotope": "25Mg", "quadrupole_coupling_size_MHz": 11.8, "highest_NQR_line_MHz": 3.52}, "Rh": {"Vzz_1e21_V_per_m2": -5.96, "asymmetry": 0.0}, "Zn": {"Vzz_1e21_V_per_m2": 0.97, "asymmetry": 0.0, "Vzz_axis": "along c", "isotope": "67Zn", "quadrupole_coupling_size_MHz": 2.87, "highest_NQR_line_MHz": 0.861}}}, "ground_state": {"method": "r²SCAN", "program": "dft", "energy_above_hull_meV_per_atom": 44, "magnetic_order": "none"}, "notes_on_the_results": {"notes": ["At Ba, Mg and Rh, a coarser mesh of k-points may change the gradient by up to a quarter, or by 0.04 × 10²¹ V/m² where it is small.", "The remaining notes are on the crystal's structure and ground state.", "The crystal's relaxation began in space group Fm-3m with 10 atoms in the primitive cell, and didn't keep that symmetry."]}, "run_times": {"this_property": ["r²SCAN single point with electric field gradients, 2 runs (10 atoms): 88 s (9×9×9 k-mesh) and 3.9 min (12×12×12 k-mesh) on 4 vCPUs (Intel Xeon)."]}}